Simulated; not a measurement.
{"formula": "Cd(CH4N2S)2(SCN)2·2H2O", "space_group": "P-1", "property": "point defect", "of": {"defect": "Cd vacancy"}, "method": {"name": "r²SCAN+rVV10 supercell at one k-point, searched from several starting structures in PBEsol, corrected for its size, and set against HSE06's band edges", "program": "VASP 6.6.1, with our DFT code for the band edges and the permittivity, and pydefect 0.10.1 for the correction"}, "notes": ["Charges from +2 to −2 were calculated, in a supercell of 116 atoms whose images lie 10.3 Å apart. There, at one mean-value k-point, away from Γ, VASP relaxed 37 defect structures with PBEsol, and then, with r²SCAN+rVV10, the best at each charge that the defect held. A relaxation stops, often at its first step in the second functional, once it is predicted to gain under 4 meV more in the first or 8 meV in the second, and that gain is counted. One that runs out of steps may have up to 50 meV left. The size correction (after Kumagai and Oba) uses a static permittivity of 4.7 to 6.5 by axis.", "Only the nearest neighbours are listed, so longer bonds may be left out.", "The remaining notes are on the crystal's structure and ground state.", "The gap in r²SCAN+rVV10 is typically 20 to 30% too narrow, by our tests."], "caution": "Some of these results are doubtful; see the notes after them.", "structure": {"cell": {"a": 5.76, "b": 7.15, "c": 8.66, "alpha": 75.14, "beta": 77.95, "gamma": 89.74}, "sites": [["Cd", "1a", 0, 0, 0], ["C", "2i", 0.0767, 0.2039, 0.5646], ["C", "2i", 0.4949, 0.2272, 0.0258], ["O", "2i", 0.3088, 0.5721, 0.6831], ["N", "2i", 0.1527, 0.8458, 0.4002], ["N", "2i", 0.1701, 0.3281, 0.4224], ["N", "2i", 0.3062, 0.1471, 0.0765], ["H", "2i", 0.0651, 0.3797, 0.3423], ["H", "2i", 0.2255, 0.9452, 0.2947], ["H", "2i", 0.2567, 0.7861, 0.4793], ["H", "2i", 0.2858, 0.593, 0.7922], ["H", "2i", 0.3061, 0.4312, 0.6999], ["H", "2i", 0.3475, 0.3639, 0.39], ["S", "2i", 0.2424, 0.6621, 0.0414], ["S", "2i", 0.2591, 0.1133, 0.6981]], "relaxed_in": "r²SCAN+rVV10", "starting_structure": "a measured one from the Crystallography Open Database"}, "values": {"stable_charges": null, "transition_levels": null, "formation_energy_with_fermi_level_at_valence_band_top_eV": null, "formation_energy_with_fermi_level_in_mid_gap_eV": null}, "ground_state": {"method": "r²SCAN+rVV10", "program": "our DFT code", "energy_above_hull_meV_per_atom": 88, "magnetic_order": "none"}, "notes_on_the_results": {"notes": ["The band edges are HSE06's, by our DFT code, 4.7 eV apart. Aligned by the mean electrostatic potential, HSE06's valence-band top lies 0.42 eV below r²SCAN+rVV10's, and its conduction-band bottom 0.37 eV above r²SCAN+rVV10's, whose gap is 3.94 eV with the supercell's settings. Unless it is said below, a deep level stays put while those edges move, so its depth changes by that edge's shift.", "The defect's levels aren't settled, since at a charge of +2 and +1 a run didn't finish or didn't settle.", "The study goes on without counting those runs of the defect, so none of the numbers below is settled. As the Fermi level rises through the gap, the defect's charge goes from +2 to 0, then −1, then −2. (+2/0) lies 0.28 eV above the valence-band top and 4.45 eV below the conduction-band bottom. It takes more than one electron at once (negative U), and there the charge +1 lies 0.34 eV higher. (0/−1) isn't settled: it comes out 0.85 eV above the valence-band top and 3.89 eV below the conduction-band bottom, but would move towards the trapped hole's level by as much as that one is too deep. The crossing (0/−2) doesn't depend on that, and lies 1.77 eV above the valence-band top. (−1/−2) lies 2.69 eV above the valence-band top and 2.04 eV below the conduction-band bottom: its hole traps itself on a single S (one with 1 C neighbour). That comes from the closed shell's own orbital, counted from the band edge, which avoids the self-interaction that spreads such a carrier. This level moves with that edge, so HSE06's shift is no part of its depth.", "At a charge of −2, its 2 nearest N (at first 2.35 Å away) move about 0.3 Å outwards, and its 4 nearest S (at first 2.65 to 2.77 Å away) move by up to 0.2 Å outwards and 0.1 Å inwards. At a charge of 0, one S atom nearby moves 2.1 Å towards the site, and then has 1 C at 1.68 Å. At a charge of +2, one S atom nearby moves 1.2 Å, and then has 1 C at 1.80 Å and 1 S at 2.05 Å, while 3 other S atoms move 0.7 to 1.2 Å, and 4 atoms have between them formed 2 S–S bonds of 2.05 to 2.08 Å. At a charge of −1 the defect has the trapped hole. 63% of its orbital is on one S, with 23% on another S nearby. The first S's bond to C, of 1.70 Å, lengthens by 0.03 Å. Farther out, one S at 3.83 Å moves most, by 0.75 Å inwards.", "Formation energy, not settled: 0.99 eV with the Fermi level in mid-gap (1.95 eV at the valence-band top and −3.42 eV at the conduction-band bottom), with a chemical potential, counted from the element at 0 K, of −1.57 eV for Cd, in equilibrium with elemental C, elemental S, solid CdS from the Materials Project and solid C₃H₆N₆. By these energies the crystal can't form from H₂, N₂ and O₂ at 1000 K and 1 bar (−0.71 eV for H, −1.03 eV for N and −1.10 eV for O), so, of the growths that its competing phases allow, the one that needs the least of those gases is taken, whether or not it is the best. Where the energy is below zero, the defect would form until it had moved the Fermi level. These energies put the crystal 86 meV per atom above its competing phases of other formulas, so it is taken as level with them, which narrows the chemical potentials' range or fixes them.", "At a charge of −1 the defect can capture an electron from the conduction-band bottom, which frees 2.04 eV. Its luminescence isn't settled, since its levels aren't, so these numbers are only for information. The atoms then move, by 6.0 amu^½ Å in mass-weighted distance, and give 0.96 eV to phonons, so the emission peaks at 1.08 eV. Of that relaxation, 0.24 eV is the correction for the cell's size, mostly for the ions' polarisation beyond it. The motion and its forces are only those within the cell. By the forces that set off that motion, the phonons' mean energy is 81 meV, and so the Huang–Rhys factor is 12. That makes the band 0.66 eV wide at half its height in the cold, and 0.68 eV at 300 K. The two states' parabolas cross 0.31 eV up, which is the classical barrier to capture without light. Any error in HSE06's gap passes into these energies.", "At a charge of +2 and +1 at least one starting structure didn't settle, or rearranged the whole cell, and is left out. At a charge of 0 or above, the vacancy's holes can bond the anions around it in many ways. So further starting structures brought those anions together, or moved one towards the empty site. The most promising new structures, if any, were also relaxed in r²SCAN+rVV10, and count where it finds them clearly lower. A still lower one isn't ruled out. That near the valence-band top, and at so high a charge, (+2/0) may not lie in the gap at all, given the error of the correction for the cell's size.", "The remaining notes are on the crystal's structure and ground state.", "Its volume ends 5% smaller than in the measured structure from which it began. The calculation leaves out thermal and zero-point expansion."], "on_the_method": {"known_error": "This sort of defect wasn't checked systematically, but donors' levels deeper than 0.1 eV were 0.4 eV from measured ones on average, and anion vacancies' 0.6 eV; formation energies were 0.5 eV off for Schottky and Frenkel pairs, nearly all in halides, and a like calculation of neutral oxygen vacancies was 0.8 eV off."}}, "run_times": {"this_property": ["Our DFT code, r²SCAN single point, 2 runs (29 atoms): 7 s (36 k-points) and 13 s (128 k-points) on 16 vCPUs (AMD EPYC).", "Our DFT code, r²SCAN single point with band energies, 4 runs (29 atoms, 36 k-points): from 8 s (bands at 45 k-points) to 11 s (bands at 71 k-points) on 16 vCPUs (AMD EPYC), summing to 38 s.", "Our DFT code, HSE06 single point with band energies (29 atoms, 18 k-points, bands at 5 k-points): 1.9 min on 16 vCPUs (AMD EPYC).", "Our DFT code, r²SCAN single point with band energies (29 atoms, 60 k-points, bands at 4 k-points): 8 s on 16 vCPUs (AMD EPYC).", "Our DFT code, r²SCAN DFPT Γ-point phonons, permittivity and Born charges with their ground state (29 atoms, 36 k-points, further k-points of its own for the field's response): 68 s on 16 vCPUs (AMD EPYC).", "pydefect, finite-size charge corrections, 34 runs: 2 to 5 s each on 4 vCPUs, summing to 89 s.", "Its runs, timed or not, include those on the perfect crystal, and any on an element, but not those behind its hull of competing phases."]}}